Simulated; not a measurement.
{"formula": "Ag2HgI4", "space_group": "P-42m", "property": "point defect", "of": {"defect": "Na on Hg's site"}, "method": {"name": "r²SCAN+rVV10 supercell at one k-point, searched from several starting structures in PBEsol, corrected for its size, and set against HSE06's band edges", "program": "VASP 6.6.1, with our DFT code for the band edges and the permittivity, and pydefect 0.10.1 for the correction", "known_error": "Twenty-four acceptors' levels were 0.26 eV from measured ones on average, and mostly too deep, and localised holes were up to 0.8 eV too deep; formation energies were 0.5 eV off for Schottky and Frenkel pairs, nearly all in halides, and a like calculation of neutral oxygen vacancies was 0.8 eV off."}, "notes": ["Charges from +1 to −1 were calculated, in a supercell of 56 atoms whose images lie 12.7 Å apart. There, at one mean-value k-point, away from Γ, VASP relaxed eight defect structures with PBEsol, and then, with r²SCAN+rVV10, the best at each charge that the defect held. A relaxation stops, often at its first step in the second functional, once it is predicted to gain under 4 meV more in the first or 8 meV in the second, and that gain is counted. One that runs out of steps may have up to 50 meV left. The size correction (after Kumagai and Oba) uses a static permittivity of 8.7 to 9.2 by axis.", "Only the nearest neighbours are listed, so longer bonds may be left out.", "The remaining notes are on the crystal's structure and ground state.", "r²SCAN+rVV10 puts Cu's and Ag's filled d levels too high, so such a compound's gap is typically 1 to 2 eV too narrow, and can close.", "With spin–orbit coupling a gap in r²SCAN+rVV10 is usually too narrow, so it needn't be nearer the real one than the gap without."], "caution": "Some of these results are doubtful; see the notes after them.", "structure": {"cell": {"a": 6.369, "c": 6.322}, "sites": [["Ag", "2e", 0.5, 0, 0], ["Hg", "1b", 0.5, 0.5, 0.5], ["I", "4n", 0.2319, 0.2319, 0.2668]], "relaxed_in": "r²SCAN+rVV10", "starting_structure": "a calculated one from the Materials Project"}, "values": {"host_band_gap_eV": 2.03, "stable_charges": [0, -1], "further_charges_may_be_stable": true, "transition_levels": [{"charges": "0/-1", "above_valence_band_eV": 0.05, "below_conduction_band_eV": 1.98}], "formation_energy_with_fermi_level_at_valence_band_top_eV": {"0": 1.62, "-1": 1.67}, "formation_energy_with_fermi_level_in_mid_gap_eV": 0.65, "growth_for_these_energies": {"chemical_potentials_from_elements_at_0_K_eV": {"Na": -2.54, "Hg": -0.18}, "in_equilibrium_with": ["the phases into which the crystal would decompose, in its place", "solid HgI₂ from the Materials Project", "solid HgI from the Materials Project", "solid NaI from the Materials Project"]}, "unpaired_electrons": {"0": 1, "-1": 0}}, "ground_state": {"method": "r²SCAN+rVV10", "program": "our DFT code", "energy_above_hull_meV_per_atom": 9, "magnetic_order": "none"}, "notes_on_the_results": {"notes": ["Aligned by the mean electrostatic potential, HSE06's valence-band top lies 0.41 eV below r²SCAN+rVV10's, and its conduction-band bottom 0.28 eV above r²SCAN+rVV10's, whose gap is 1.34 eV with the supercell's settings. These values leave out spin–orbit coupling, which narrows the ground state's gap by 0.22 eV. Unless it is said below, a deep level stays put while those edges move, so its depth changes by that edge's shift.", "At the level (0/−1) the hole is localised on a pair of I that were 4.67 Å apart, though it is at the point of spreading. Its energy is taken from the orbital that it empties, in the distorted cell with that orbital filled, since r²SCAN would spread it out, and moves with the valence-band top from r²SCAN to HSE06. In our tests holes that spread this far over their neighbours came out 0.2 to 0.3 eV too deep in a cell of the usual size. So this acceptor may really be shallow. It isn't known whether the defect can turn positive, since no starting structure put a second hole into the first one's distortion.", "At a charge of −1, it has 4 I at 2.97 Å, where Hg had 4 I at 2.83 Å. At a charge of 0 the defect has the localised hole. It is shared by two I, which close from 4.67 to 3.63 Å and hold 30% and 26% of its orbital.", "By these energies the crystal can't form from I₂ at 1000 K and 1 bar (−1.06 eV for I), so, of the growths that its competing phases allow, the one that needs the least of that gas is taken, whether or not it is the best. These energies put the crystal 9 meV per atom above its competing phases of other formulas, which is within the functional's error, so it is taken as level with them, which narrows the chemical potentials' range or fixes them.", "These further numbers aren't settled. The distortion that traps the hole costs 0.79 eV, so that its light would peak at 1.19 eV.", "With the Fermi level less than 0.36 eV below the conduction-band bottom its energy is below zero, so it would form until it had pushed the Fermi level back.", "Another form of this crystal is 4 meV per atom lower, so this one may be unstable to a distortion that this supercell can't hold."]}, "run_times": {"this_property": ["Our DFT code, r²SCAN single point, 2 runs (7 atoms): 8 s (36 k-points) and 16 s (150 k-points) on 4 vCPUs (AMD EPYC).", "Our DFT code, r²SCAN single point with band energies, 2 runs (7 atoms, 36 k-points): 8 s (bands at 3 k-points) and 19 s (bands at 46 k-points) on 4 vCPUs (AMD EPYC).", "Our DFT code, HSE06 single point with band energies (7 atoms, 54 k-points, bands at 2 k-points): 78 s on 16 vCPUs (Intel Xeon).", "Our DFT code, r²SCAN single point with band energies (7 atoms, 5×5×5 k-mesh, bands at 4 k-points): 14 s on 4 vCPUs (Intel Xeon).", "Our DFT code, r²SCAN DFPT Γ-point phonons, permittivity and Born charges with their ground state (7 atoms, 5×5×5 k-mesh, further k-points of its own for the field's response): 60 s on 16 vCPUs (Intel Xeon).", "pydefect, finite-size charge corrections, 10 runs: 2 to 3 s each on 4 vCPUs, summing to 22 s.", "Its runs, timed or not, include those on the perfect crystal, and any on an element, but not those behind its hull of competing phases."]}}